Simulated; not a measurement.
{"step": "C2H4* → 2 CH2*", "face": "ScSi(010)", "about": "Part of a network of reactions for the thermal atomic layer deposition of ScSi on itself. The slab was cut from the crystal at rev-vdW-DF2's lattice (a = 3.975, b = 9.870, c = 3.658 Å), and is 7.6 Å thick, with its lowest 50% of atoms held and Sc and Si outermost. In rev-vdW-DF2 it had the lowest surface energy of 26 endings of 9 low-index faces that aren't polar, each in its smallest cell, at chemical potentials midway between those of the film's equilibria with its two neighbouring solids. In rev-vdW-DF2's tests of this slab with Cl, CO and an adatom, a finer k-mesh than the energies' moved an energy of adsorption by up to 0.01 eV (0.6%), a wider cell (where the site was the same) by 0.007 eV (0.3%), and more held layers by 0.02 eV (1.1%), where the percentages are of those energies' mean size. Its low work function can bring the program's warning of density in the vacuum, but 7.5 Å more vacuum moved the energies of HN(CH₃)₂, CH₃ and Br by at most 0.001 eV (0.1% of their binding).", "method": "Plane-wave PAW DFT in our DFT code. rev-vdW-DF2 made the structures and vibrations, from starts that learned potentials proposed, and r²SCAN+rVV10, optB88-vdW and RPBE are single points on those structures. optB88-vdW is close kin to rev-vdW-DF2, so their agreement shows little, and RPBE has no dispersion, so it binds large fragments too weakly. A star marks what is adsorbed. Each fragment is alone in its cell on a clean face, where a film that grows is crowded and rough. Energies are electronic, with no zero-point energy unless they say so. The slab is Sc32Si32, with its lowest 32 atoms held, in a cell of 1.16 nm² by 22.5 Å, with a dipole correction. Its k-mesh is 2×2 shifted for structures and 3×3 for energies, which are extrapolated from a Gaussian smearing of 0.2 eV. Each energy had a search for lower electronic states. rev-vdW-DF2's also tested for a magnet, and the other methods have spin only where it found one. Wavenumbers are with the slab held still, so by the reduced mass the stretch of a bond to one of its atoms is too low, by up to about half where that atom is much the lighter. Reactants and products are each at their lowest found, and apart, from runs that aren't among those timed here. Free molecules and solids were relaxed in rev-vdW-DF2 too, in cells and meshes of their own, and each method has one cutoff for them and the slab. Atoms count as bonded within 1.22 times the sum of their covalent radii plus 0.1 Å, and hollows of different stacking aren't told apart.", "search": "The learned potential PET-MAD began 18 scans and 40 guesses with the bonds half made, and refined the lowest, which it also tried at 24 other places. Another learned potential climbed from 32 copies of the lowest tops. DFT tried 3 of the lowest paths, and a lower one may exist. Moves between sites and conformers are taken to be faster than the step. One calculator jumped between all these structures, which is the likely cause of any warning on its trajectory's energy.", "known_errors": ["Against 15 barriers of small molecules on Ru, Rh, Ir and NiAl, derived from measurements (three are those of functionals that match molecular beams, one of them RPBE), the mean absolute error was 0.41 eV (46% of the mean size) in rev-vdW-DF2, 0.50 (55%) in r²SCAN+rVV10, 0.35 (39%) in optB88-vdW and 0.16 (18%) in RPBE. On average rev-vdW-DF2 put the 7 from the gas 0.56 eV (77%) too low, the 5 splittings on the surface 0.29 eV (31%) too low and the 3 recombinations 0.28 eV (22%) too high. In rev-vdW-DF2, 29 differences between them of over 0.2 eV (0.87 on average) were 58% off, and 86% had the right sign. So rev-vdW-DF2 missed our pass mark (0.2 eV and 25%, with differences under 50% off and 85% right in sign). RPBE met it. Trends between faces are barely tested. No measured case had a halogen, a precursor or a large ligand, or was on Mo or a silicide.", "A random 162 steps were searched again on PET-MAD alone, about three times as hard and from another seed. In rev-vdW-DF2 its top was over 0.1 eV lower (about 14% of a typical barrier) in 24, and that much higher in 11. Only 10 of the lower ones were converged saddles that lead to the products, and those were at most 0.5 eV lower.", "As a test of the program alone, VASP made r²SCAN+rVV10 single points on the same structures for 1099 steps of smaller fragments without spin. Its barriers differed from our DFT code's by a mean 0.004 eV (0.6% of their mean size), and by at most 0.03."], "outcome": "The top is a saddle that was converged on DFT's forces, with a negative curvature along its mode. DFT relaxations from its two sides gave the structures before and after it. Those could stop at 0.05 eV/Å, so either may be a shelf and no true minimum.", "top_above_the_reactants_eV": {"rev-vdW-DF2": 1.9, "r²SCAN+rVV10": 2.06, "optB88-vdW": 1.89, "RPBE": 2.07, "range": "0.18 eV, 9% of their mean size (0.17 eV without RPBE)"}, "top_above_the_free_molecule_eV": {"rev-vdW-DF2": 0.99, "r²SCAN+rVV10": 1.04, "optB88-vdW": 0.93, "RPBE": 1.72, "range": "0.79 eV, 68% of their mean size (0.11 eV without RPBE)", "signs": "agree"}, "reaction_energy_eV": {"rev-vdW-DF2": 0.83, "r²SCAN+rVV10": 0.82, "optB88-vdW": 0.86, "RPBE": 1.01, "range": "0.19 eV, 22% of their mean size (0.04 eV without RPBE)", "signs": "agree"}, "rates": {"about": "By transition-state theory, at kT/h over the highest in free energy of the top and the two sides, with no tunnelling, diffusion or count of equivalent paths. Where two fragments meet, a constant is per site, and is to be multiplied by both coverages. The adsorbate's atoms vibrate harmonically on a rigid slab, with imaginary modes and those under 50 cm⁻¹ raised to that, which understates the entropy of what is loosely bound.", "°C": [200, 300, 400], "forward": {"rev-vdW-DF2_zero_point_change_to_the_top_eV": -0.12, "rev-vdW-DF2_prefactor_over_the_top_at_300_°C_per_s": "6.8e+12", "log10_rate_constant_per_s": {"rev-vdW-DF2": [-6.2, -2.8, -0.4], "r²SCAN+rVV10": [-7.9, -4.2, -1.6], "optB88-vdW": [-6.1, -2.7, -0.4], "RPBE": [-8.0, -4.3, -1.7], "range": [1.9, 1.6, 1.3], "range_without_RPBE": [1.8, 1.5, 1.2]}}, "backward": {"rev-vdW-DF2_zero_point_change_to_the_top_eV": 0.02, "rev-vdW-DF2_prefactor_over_the_top_at_300_°C_per_s": "4.1e+12", "log10_rate_constant_per_s": {"rev-vdW-DF2": [0.9, 3.0, 4.4], "r²SCAN+rVV10": [-0.9, 1.5, 3.1], "optB88-vdW": [1.3, 3.3, 4.7], "RPBE": [1.1, 3.1, 4.5], "range": [2.2, 1.8, 1.6], "range_without_RPBE": [2.2, 1.8, 1.6]}}, "from_the_gas": {"about": "Of an ideal gas that is trapped at every collision, and then either leaves or takes this step, on 15 sites a nm².", "collisions_per_site_and_s_at_10_Pa": [15000.0, 14000.0, 13000.0], "log10_chance_per_collision": {"rev-vdW-DF2": [-12.6, -10.9, -9.7], "r²SCAN+rVV10": [-13.2, -11.4, -10.1], "optB88-vdW": [-12.0, -10.4, -9.2], "RPBE": [-20.5, -17.4, -15.2], "range": [8.5, 7.0, 6.0], "range_without_RPBE": [1.2, 1.0, 0.9]}}}, "in_rev-vdW-DF2": {"apart": {"C2H4*": "C to 1 Sc; C to 2 Sc", "CH2*": "C to 2 Sc and 1 Si"}, "along_the_path": {"before": {"eV_against_the_top_on_the_structures_mesh": -1.58, "parting_C1–C4_Å": 1.51, "bonded": "C to 2 Sc (×2)"}, "top": {"eV_against_the_top_on_the_structures_mesh": 0.0, "parting_C1–C4_Å": 2.39, "bonded": "C to 2 Sc and 1 Si; H to 1 Sc; C to 2 Sc"}, "after": {"eV_against_the_top_on_the_structures_mesh": -0.75, "parting_C1–C4_Å": 3.63, "bonded": "C to 2 Sc and 1 Si; H to 1 Sc; C to 2 Sc"}}, "at_the_top": {"bonds_to_the_slab_Å": {"C1–Si(s)": [2.12], "C1–Sc(s)": [2.32, 2.5], "H2–Sc(s)": [2.16], "C4–Sc(s)": [2.18, 2.54]}, "own_bonds_Å": {"C1–H2": 1.13, "C1–H3": 1.1, "C4–H5": 1.1, "C4–H6": 1.12}, "bader_charge_e": -1.6, "bader_charges_e": {"C1": -0.8, "H2": -0.08, "H3": 0.01, "C4": -0.67, "H5": -0.02, "H6": -0.04}, "work_function_eV": {"clean": 2.93, "with_it": 3.22}, "d_band_centre_of_the_bonded_atoms_when_clean_eV": 1.37, "largest_move_of_a_slab_atom_Å": 0.32, "wavenumbers_cm-1": "373i 155 197 218 331 393 453 454 576 709 774 838 1283 1334 2673 2800 2959 2972", "structure_Å": "C1 0.00 0.00 1.39; H2 -0.12 1.05 1.77; H3 -0.23 -0.66 2.25; C4 2.32 0.38 1.82; H5 2.05 1.27 2.43; H6 2.59 -0.45 2.53; Si(s) -1.01 -0.98 -0.20; Sc(s) 1.75 -0.86 0.12; Sc(s) -1.26 1.69 0.05; Sc(s) 3.91 1.52 0.20"}}, "notes": ["No barrier was sought between the gas and its adsorbed state."], "run_times": ["a search for a fragment's poses with the learned potential PET-MAD (70 atoms): 141 s on 16 vCPUs (AMD EPYC).", "a search for a step's saddles with the learned potential PET-MAD (70 atoms): 1,599 s on 16 vCPUs (AMD EPYC).", "rev-vdW-DF2 search for a saddle and its ends in our DFT code, with the learned potential PET-MAD choosing the steps, 2 runs (70 atoms): 1,173 to 1,605 s each on 16 vCPUs (AMD EPYC, Intel Xeon).", "rev-vdW-DF2 relaxation of a slab in our DFT code (64 atoms): 66 s on 16 vCPUs (Intel Xeon).", "rev-vdW-DF2 single point on a slab in our DFT code, with a search for lower electronic states, 3 runs (64 to 70 atoms): 38 to 388 s each on 16 vCPUs (AMD EPYC, Intel Xeon).", "r²SCAN+rVV10 single point on a slab in our DFT code, with a search for lower electronic states, 2 runs (64 to 70 atoms): 267 to 301 s each on 16 vCPUs (Intel Xeon).", "optB88-vdW single point on a slab in our DFT code, with a search for lower electronic states, 2 runs (64 to 70 atoms): 47 to 61 s each on 16 vCPUs (AMD EPYC, Intel Xeon).", "RPBE single point on a slab in our DFT code, with a search for lower electronic states, 2 runs (64 to 70 atoms): 46 to 60 s each on 16 vCPUs (AMD EPYC, Intel Xeon).", "searches for saddles and their ends with a learned potential, and not DFT (70 atoms): 11 s on one shared H100.", "rev-vdW-DF2 force constants of an adsorbate by finite differences in our DFT code (70 atoms): 271 s on 16 vCPUs (AMD EPYC)."]}